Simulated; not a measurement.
{"title": "Diffusion of Ti through MoP, by Mo vacancies", "series": ["Guests in MoP, on the Mo site", "Ti in conducting borides, oxides and phosphides, on a metal's site"], "method": "Plane-wave PAW DFT in our DFT code, in a neutral periodic cell of the ideal crystal, of fixed size, at 0 K, with no zero-point energy or spin–orbit coupling. The learned potential PET-OMat-S 1.0 proposed starting structures, and gives none of the values. r²SCAN relaxed them with quicker settings: a 2×2×2 k-mesh, a smearing of 0.2 eV, coarser grids, larger cores for a host's late metals, and plane waves that fade out around 390 eV. r²SCAN's energies are single points at those structures, on a 5×5×5 mesh (interpolated from a coarser one) with that cutoff at 450 eV and a search for lower electronic and magnetic states, and are extrapolated from a smearing of 0.1 eV to none. PBEsol, RPBE and optB86b-vdW gave single points on the coarse mesh, with spin only where r²SCAN has moments and with those structures stretched to each one's own lattice, and take r²SCAN's correction for the mesh. ", "search": "The potential found 8 forms and tried 63 paths between them. r²SCAN then made 9 relaxations, screened the saddles that could matter by single points, and made 6 climbing-image elastic bands, from bent starts. No saddle's vibrations were calculated. The search allows one vacancy, within 5.8 Å of the guest, and at most one host atom on a wrong site, so it leaves out clusters of vacancies. This is diffusion through the perfect lattice, while in a real film grain boundaries are often much faster.", "definitions": "The migration barrier is the highest saddle of the lowest path found on which the guest can travel without end, over the defect's lowest form. The pair has to travel as a whole, so the vacancy must also get round the guest, or leave it and come back. A binding energy is positive where the two attract. The activation energies are the highest saddle over the lone guest on its site, with and without the cost of making the vacancy, and hold at low temperature while few guests are paired. But where a vacancy costs less than the binding energy, most guests on these sites are paired in equilibrium, so the one with equilibrium vacancies counts from the pair, and equals the migration barrier. Clusters aren't allowed for. A guest that prefers another sort of site has to pay that difference too. A removed host atom goes to a reservoir at either of two limits. Each is where the host meets that pure element (body-centred cubic Mo; black P) or, if that comes first, where the other element's vacancies cost nothing. Each method has its own limits, which are named as in r²SCAN. These are outer bounds, which ignore antisites, the host's other compounds and any that the guest would form. A relaxation volume is by how much the defect would swell the crystal at a fixed shape (which the bulk modulus also assumes), and directions are on the conventional cell's three axes.", "known_errors": "Against measurements, the main method's activation energies with equilibrium vacancies, taken at a pure element's chemical potential or midway between the two and not at these records' narrower limits, were 51% off on average (2.25 eV, and at worst 101% too high, for Mo in MoSi₂) for 10 cases in TiC, ZrC, NbC, NiAl, MoSi₂, TiSi₂, CoSi₂ and TiN, and 9 were too high. That misses our mark for the values. The other functionals erred alike. The cell's size and the search's limits explain a part. The rest, which wasn't tested, is probably that real samples are off stoichiometry, and diffuse by clusters of defects or along boundaries. So diffusion in a real film may be many decades faster. The barrier wasn't checked apart from the other terms. In tests, a final mesh 1.6 times as dense moved 9 barriers by 0.01 eV on average (0.4% of their size, and 0.03 eV at most), and 21 vacancies' formation energies by 0.03 eV on average (1.4% of their size, and 0.13 eV at most). Cells of twice the size moved 14 barriers by 0.09 eV on average (3.0% of their size, and 0.39 eV at most), and 12 vacancies' formation energies by 0.07 eV on average (2.3% of their size, and 0.29 eV at most). VASP in our DFT code's place moved 7 barriers by 0.01 eV on average (0.3% of their size, and 0.02 eV at most), and 4 vacancies' formation energies by 0.01 eV on average (0.3% of their size, and 0.02 eV at most). The search can miss a lower path or form. Of 53 routes that a test searched again, twice as hard and with other potentials, 4 ended with a saddle or a resting form over 0.1 eV lower, and 2 with one that much higher, by up to 23% of the barrier. Binding energies are less sure in proportion. The denser mesh moved 7 of them by 0.03 eV on average (9% of their size, and 0.06 eV at most), and the larger cells moved 10 by 0.04 eV (10%, and 0.14 eV at most).", "doubts": ["Some of these results are doubtful; see the notes after them."], "host": {"name": "MoP", "structure": "WC type", "space_group": "P-6m2 (187)", "r²SCAN lattice constants, Å": [3.236, 3.236, 3.181], "r²SCAN bulk modulus, GPa": 233, "supercell": "128 sites, at least 12.73 Å from their images", "formation energy, eV per atom": {"r²SCAN": -0.71, "PBEsol": -0.76, "RPBE": -0.63, "optB86b-vdW": -0.69}, "r²SCAN mean Bader charges, e": {"Mo": 0.81, "P": -0.81}, "r²SCAN chemical potentials, in eV from the pure elements'": {"Mo-rich": {"Mo": 0.0, "P": -1.41}, "P-rich": {"Mo": -1.41, "P": 0.0}}}, "values": {"migration barrier, eV": {"r²SCAN": 3.98, "PBEsol": 4.16, "RPBE": 3.83, "optB86b-vdW": 3.98}, "vacancy's formation energy, eV": {"against pure Mo": {"r²SCAN": 2.31, "PBEsol": 2.41, "RPBE": 2.08, "optB86b-vdW": 2.24}, "Mo-rich": {"r²SCAN": 2.31, "PBEsol": 2.41, "RPBE": 2.08, "optB86b-vdW": 2.24}, "P-rich": {"r²SCAN": 0.9, "PBEsol": 0.88, "RPBE": 0.82, "optB86b-vdW": 0.87}}, "activation energy with equilibrium vacancies, eV": {"Mo-rich": {"r²SCAN": 6.27, "PBEsol": 6.55, "RPBE": 5.9, "optB86b-vdW": 6.2}, "P-rich": {"r²SCAN": 4.86, "PBEsol": 5.03, "RPBE": 4.64, "optB86b-vdW": 4.83}}, "binding energy of the lowest pair, eV": {"r²SCAN": 0.02, "PBEsol": 0.02, "RPBE": 0.01, "optB86b-vdW": 0.01}, "activation energy at a fixed concentration of vacancies, eV": {"r²SCAN": 3.96, "PBEsol": 4.14, "RPBE": 3.82, "optB86b-vdW": 3.96}, "r²SCAN binding energy of a pair 5.6 Å apart, eV": 0.02, "the path's highest hop that moves the guest": {"in which": "the guest moves 3.21 Å", "its top over the lowest pair, eV": {"r²SCAN": 2.83, "PBEsol": 3.1, "RPBE": 2.77, "optB86b-vdW": 2.96}}, "directions": "That barrier is for travel within the (0 0 1) plane or any equivalent. A vacancy that goes further than 5.8 Å from the guest wasn't tried, and might open more directions at that barrier.", "migration barrier in all three dimensions (an upper bound), eV": {"r²SCAN": 5.33, "PBEsol": 5.64, "RPBE": 5.06, "optB86b-vdW": 5.39}, "agreement": "r²SCAN, PBEsol, RPBE and optB86b-vdW put the migration barrier from 3.83 to 4.16 eV, a spread of 8% of r²SCAN's value."}, "rates": {"about": "Each is log₁₀ of a rate in s⁻¹, as ν exp(−E/kT) with that functional's energy. ν is 4.3 THz, the frequency in a sine-shaped well of the limiting hop's r²SCAN height, length and mass. That leaves out the entropy and the number of equivalent hops, which can add two or more decades, and an error of 0.1 eV is 0.75 decades at 400 °C.", "one pair's passages over the highest saddle": {"100 °C": {"r²SCAN": -41.1, "PBEsol": -43.5, "RPBE": -39.1, "optB86b-vdW": -41.1}, "400 °C": {"r²SCAN": -17.2, "PBEsol": -18.5, "RPBE": -16.1, "optB86b-vdW": -17.1}, "800 °C": {"r²SCAN": -6.1, "PBEsol": -6.9, "RPBE": -5.4, "optB86b-vdW": -6.0}}}, "the lowest form, in r²SCAN": {"form": "The guest is on a site of Mo, 0.02 Å from its centre. Empty site: Mo (5.6 Å from the guest).", "guest's nearest atoms' distances, Å": {"P": [2.46, 2.46, 2.47, 2.47, 2.47, 2.47], "Mo": [3.18, 3.18]}, "guest's Bader charge, e": 1.42, "guest's Bader volume, Å³": 9.4, "guest's moment, μB": 0.0, "relaxation volume, Å³": -1.5, "atoms around the guest (x y z from it, Å)": "P 0.00 1.88 -1.58; P 0.00 1.88 1.58; P -1.62 -0.95 -1.60; P -1.62 -0.95 1.60; P 1.62 -0.95 -1.60; P 1.62 -0.95 1.60; Mo 0.00 -0.01 -3.18; Mo 0.00 -0.01 3.18; Mo -1.63 2.79 0.00; Mo 1.64 2.79 0.00; Mo -3.24 -0.01 0.00; Mo 3.25 -0.01 0.00; Mo -1.63 -2.83 0.00; Mo 1.63 -2.83 0.00"}, "the highest saddle, in r²SCAN": {"on a hop in which": "an atom of Mo moves 3.24 Å", "that atom's nearest atoms' distances, Å": {"P": [2.28, 2.29, 2.53, 2.55, 2.92, 2.93], "Mo": [2.64]}, "guest's nearest atoms' distances, Å": {"P": [2.45, 2.45, 2.46, 2.46, 2.49, 2.49]}, "guest's Bader charge, e": 1.43, "guest's Bader volume, Å³": 9.6, "guest's moment, μB": 0.0, "relaxation volume, Å³": 5.9, "atoms around the guest (x y z from it, Å)": "P -1.61 -0.92 -1.61; P -1.61 -0.92 1.61; P -0.02 1.87 -1.59; P -0.02 1.87 1.59; P 1.64 -0.92 -1.64; P 1.64 -0.92 1.64; Mo -0.01 0.01 3.21; Mo -0.01 0.01 -3.21; Mo -3.22 0.01 0.00; Mo -1.61 -2.79 0.00; Mo 1.60 -2.80 0.00; Mo -1.63 2.81 0.00; Mo 1.53 2.87 0.00"}, "path": {"about": "Energies here are r²SCAN's with the quicker settings, over form A, which is the lowest with the final ones. These hops can be repeated without end, and each round advances the guest by 2.8 Å along [1 -1 0] on average.", "forms": {"A": {"energy, eV": 0.0, "form": "The guest is on a site of Mo, 0.02 Å from its centre. Empty site: Mo (5.6 Å from the guest)."}, "B": {"energy, eV": 0.03, "form": "The guest is on a site of Mo, 0.02 Å from its centre. Empty site: Mo (3.2 Å from the guest)."}, "C": {"energy, eV": 0.03, "form": "The guest is on a site of Mo, 0.01 Å from its centre. Empty site: Mo (5.6 Å from the guest)."}}, "hops": [{"from": "B", "to": "C", "in which": "an atom of Mo moves 3.24 Å", "top, eV": 3.93}, {"from": "C", "to": "B", "in which": "an atom of Mo moves 3.24 Å", "top, eV": 3.93}, {"from": "B", "to": "B", "in which": "an atom of Mo moves 3.27 Å", "top, eV": 3.92}, {"from": "B", "to": "B", "in which": "the guest moves 3.21 Å", "top, eV": 2.82}]}, "notes_on_the_results": {"doubts": ["The final run for the highest saddle fell 0.07 eV into another electronic or magnetic state, and the atoms weren't relaxed again.", "With the final settings the highest saddle has forces of up to 0.90 eV/Å, so its energy may be a little high.", "The final run for another saddle fell 0.07 eV into another electronic or magnetic state, and the atoms weren't relaxed again."]}, "run_times": ["r²SCAN relaxation of the perfect supercell, in our DFT code (128 atoms): 72 s on 16 vCPUs (AMD EPYC).", "r²SCAN single points at the full cutoff, on the fine mesh with a search for lower electronic states, and on the coarse mesh, in our DFT code (128 atoms): 1,116 s on 16 vCPUs (Intel Xeon).", "single points in PBEsol, RPBE, optB86b-vdW, in our DFT code, 2 runs (127 to 128 atoms): 131 to 164 s each on 8 vCPUs (AMD EPYC).", "relaxations of a reference crystal or molecule in each functional, in our DFT code, 8 runs (1 to 8 atoms): 5 to 62 s each on 8 vCPUs (AMD EPYC).", "a search for forms and paths with the learned potential PET-OMat-S 1.0, which only proposes structures (127 atoms): 491 s on 8 vCPUs (AMD EPYC).", "a stretch of the search for the lowest path, which is many r²SCAN relaxations and elastic bands, in our DFT code (127 atoms): 169 s on one H100.", "r²SCAN single points at the full cutoff, on the fine mesh with a search for lower electronic states, and on the coarse mesh, in our DFT code, 8 runs (127 to 128 atoms): 40 to 103 s each on one H100.", "single points in PBEsol, RPBE, optB86b-vdW, in our DFT code, 2 runs (127 to 128 atoms): 12 to 144 s each on one H100.", "single points in HSE06, in our DFT code (127 atoms): 145 s on one H100.", "a search for single sites' forms with the learned potential PET-OMat-S 1.0, which only proposes structures, 2 runs (127 to 128 atoms): 31 to 412 s each on 4 vCPUs (AMD EPYC).", "r²SCAN relaxations of one site, in our DFT code, 2 runs (127 to 128 atoms): 73 to 249 s each on 8 vCPUs (AMD EPYC).", "r²SCAN single points at the full cutoff, on the fine mesh with a search for lower electronic states, and on the coarse mesh, in our DFT code (127 atoms): 407 s on 32 vCPUs (AMD EPYC)."]}